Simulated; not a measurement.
{"formula": "V2CrFe", "space_group": "Fm-3m", "property": "Bader charges", "method": {"name": "r²SCAN, with Bader's analysis of the density", "program": "our DFT code", "known_error": "In our tests on over 100 crystals, our DFT code's and VASP's mean charges of an element differed by 0.01 e in the median, and by about 0.3 e at most, in perchlorates, where our DFT code's match a calculation with all the electrons."}, "notes": ["A Bader charge is not an oxidation state: in a salt it's usually smaller, and in an alloy it also counts how the atoms share the space.", "Our own script averages the atoms' charges, and gives any maximum of the density on a bond between two like atoms of a non-metal or metalloid to those atoms.", "Electrons between the atoms, as in an electride, count as an atom's unless the density has a maximum there.", "The remaining notes are on the crystal's structure and ground state.", "r²SCAN puts the magnetic metals Cr, Fe and Co too low in energy beside many of their compounds, so one that has been made can seem unstable, most of all where that element is among its competing phases.", "r²SCAN can give a metal moments that are too large, or that the real one lacks, and can choose the wrong order."], "values": {"mean_charges_e": {"V": 0.64, "Cr": -0.34, "Fe": -0.93}, "mean_basin_volumes_Å3": {"V": 11.1, "Cr": 13.7, "Fe": 15.0}}, "structure": {"cell": {"a": 5.881}, "sites": [["V", "8c", 0.25, 0.25, 0.25], ["Cr", "4a", 0, 0, 0], ["Fe", "4b", 0.5, 0.5, 0.5]], "relaxed_in": "r²SCAN", "starting_structure": "a calculated one from the Open Quantum Materials Database"}, "ground_state": {"method": "r²SCAN", "program": "our DFT code", "energy_above_hull_meV_per_atom": 8, "magnetic_order": "ferrimagnetic"}, "run_times": {"this_property": ["Our DFT code, r²SCAN single point with Bader charges (4 atoms, 16×16×16 k-mesh, spin-polarised): 43 s on 4 vCPUs (AMD EPYC)."]}}